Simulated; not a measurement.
{"formula": "K2Mg3GeAs4", "space_group": "C222", "property": "spin–orbit splittings at the band edges", "method": {"name": "r²SCAN with spin–orbit coupling", "program": "dft", "known_error": "In our tests on 11 semiconductors with no atom heavier than tellurium, r²SCAN's split-off energies were typically 5% under the measured ones (in Carrier and Wei, arXiv:cond-mat/0403409), while its gaps are usually too narrow, and its spin splittings have had only one test against measurement (Sakano et al., arXiv:1205.3005)."}, "notes": ["The bands, and so the gap, were made self-consistent with spin–orbit coupling, with no atom moved.", "Coordinates of k are in the reciprocal axes of the conventional cell."], "caution": "The crystal's structure or ground state is in some doubt; see the notes after the results.", "values": {"r²SCAN_gap_without_the_coupling_eV": 0.78, "r²SCAN_gap_with_the_coupling_eV": 0.76, "valence_top_at": "near k = (0, 0, 0.35)", "conduction_bottom_at": "near k = (0.51, 0.01, 0.49)", "valence_spin_splitting_meV": 35, "conduction_spin_splitting_meV": 3}, "structure": {"cell": {"a": 6.053, "b": 14.093, "c": 6.058}, "sites": [["K", "4k", 0.25, 0.25, 0.2609], ["Mg", "2a", 0, 0, 0], ["Mg", "2b", 0, 0.5, 0], ["Mg", "2c", 0.5, 0, 0.5], ["Ge", "2d", 0, 0, 0.5], ["As", "8l", 0.2332, 0.1077, 0.7337]], "relaxed_in": "r²SCAN+rVV10", "starting_structure": "a calculated one, made by putting other elements into a structure from the Materials Project or the Crystallography Open Database and relaxing it with the learned potential PET-OMat"}, "ground_state": {"method": "r²SCAN+rVV10", "program": "dft", "energy_above_hull_meV_per_atom": 37, "magnetic_order": "none"}, "notes_on_the_results": {"notes": ["Without the coupling, neither edge is a threefold level that lies clear of the other bands, so no split-off energy is given.", "Spins at the valence edge: the band's two branches lie 35 meV apart. The edge lies 0.151 Å⁻¹ from the zone-boundary point k = (0, 0, 0.5), where time reversal makes them meet, and 80 meV higher than the band there. That is more than the splitting, so the edge has been moved by something else, and no linear coefficient describes it. Close to that point the band's branches part by 2αk, with α of 0.32 eV Å along [0 0 1] and next to nothing across it, which doesn't count as the edge's.", "Spins at the conduction edge: the band's two branches lie 3.0 meV apart. The edge is a valley away from the k-points at which time reversal makes them meet, so it has no linear coefficient. Of such points the band comes nearest to the edge at Γ, 51 meV higher, near which its branches part by 2αk, with α of 0.09 eV Å across [0 1 0] and next to nothing along it.", "The remaining notes are on the crystal's structure and ground state.", "The crystal lies 37 meV per atom above another structure of this formula, one from our own calculations in space group P-1.", "At its size, the gap in r²SCAN+rVV10 is typically 20 to 40% too narrow, by our tests, and can be under half the real one."]}, "run_times": {"this_property": ["r²SCAN single point, 2 runs (10 atoms): 9 s (36 k-points) and 41 s (144 k-points) on 4 vCPUs (Intel Xeon).", "r²SCAN single point with band energies (10 atoms, 96 k-points, bands at 117 k-points): 13 s on 16 vCPUs (Intel Xeon).", "r²SCAN single point with band energies, 2 runs (10 atoms, 96 k-points): 18 s (bands at 11 k-points) and 40 s (bands at 35 k-points) on 4 vCPUs (Intel Xeon).", "r²SCAN+SOC single point with band energies (10 atoms, 72 k-points, with a search for the band edges over many further k-points): 67 s on 16 vCPUs (Intel Xeon).", "Together these used 29 vCPU-minutes."]}}